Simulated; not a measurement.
{"formula": "Mg2SnF6", "space_group": "P-31m", "property": "elastic stiffness", "method": {"name": "r²SCAN, from the stresses under strains of about 1% with the atoms relaxed, at 0 K", "program": "dft", "known_error": "In our tests of r²SCAN on semiconductors and insulators without moments, the bulk modulus was typically 6% from the measured one (167 crystals), and the shear modulus 4%, mostly too high (57)."}, "notes": ["The constants are the independent ones, in Voigt's notation, with x along a and y in the plane of a and b.", "The first three moduli are a polycrystal's, as Hill's means of Reuss's and Voigt's bounds, and they give the sound speeds and the Debye temperature. The hydrostatic bulk modulus is a single crystal's, in the limit of zero pressure. The minimum conductivity is Cahill's estimate of what vibrations alone would carry in the same solid fully disordered, at high temperature, and isn't the crystal's.", "An elastically stable crystal can still have unstable vibrations.", "The values leave out spin–orbit coupling.", "The remaining notes are on the crystal's structure and ground state.", "The gap of a halide in r²SCAN is typically 25 to 35% too narrow, by our tests."], "values": {"bulk_modulus_GPa": 75.4, "shear_modulus_GPa": 28.8, "young_modulus_GPa": 76.6, "poisson_ratio": 0.33, "elastically_stable": true, "elastic_constants_GPa": {"C11": 128, "C12": 62.3, "C13": 58.1, "C33": 84.3, "C44": 34.4, "C15": -12.2}, "density_g_per_cm3": 3.83, "hydrostatic_bulk_modulus_GPa": 73.4, "bulk_modulus_bounds_GPa": [73.4, 77.4], "shear_modulus_bounds_GPa": [26.6, 31.0], "universal_anisotropy_index": 0.88, "bulk_over_shear_modulus": 2.62, "young_moduli_along_x_y_z_GPa": [74.6, 74.6, 48.7], "linear_compressibilities_along_x_y_z_per_TPa": [2.83, 2.83, 7.96], "longitudinal_sound_speed_km_per_s": 5.45, "transverse_sound_speed_km_per_s": 2.74, "mean_sound_speed_km_per_s": 3.07, "debye_temperature_K": 384, "minimum_lattice_thermal_conductivity_W_per_m_K": 1.1}, "structure": {"cell": {"a": 5.255, "c": 5.095}, "sites": [["Mg", "2c", "1/3", "2/3", 0], ["Sn", "1b", 0, 0, 0.5], ["F", "6k", 0.3669, 0, 0.2109]], "relaxed_in": "r²SCAN", "starting_structure": "a calculated one from the Alexandria database"}, "ground_state": {"method": "r²SCAN", "program": "dft", "energy_above_hull_meV_per_atom": 66, "magnetic_order": "none"}, "run_times": {"this_property": ["r²SCAN relaxation in a fixed cell for the elastic constants, 4 runs (9 atoms, 150 k-points): from 4 s (3 steps) to 6 s (4 steps) on 16 vCPUs (AMD EPYC), summing to 20 s.", "r²SCAN relaxation in a fixed cell for the elastic constants (9 atoms, 150 k-points, 1 step): 7 s on 4 vCPUs (Intel Xeon Platinum 8259CL).", "Together these used 5.8 vCPU-minutes."]}}